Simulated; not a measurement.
{"formula": "LaMg2GeSi", "space_group": "I4mm", "property": "relaxed structure and formation energy", "method": {"name": "r²SCAN", "program": "dft", "known_error": "On alloys and other crystals with few anions or none in our tests, it missed measured formation enthalpies by 0.05 eV per atom and volumes by 1.5% on average. Its competing phases and elements may have used any of our builds. Put on one zero, their energies agreed within 0.13 meV per atom in nine of ten, but about one magnetic run in fifty ended in another state."}, "notes": ["A learned potential took the relaxation's first steps, and DFT finished it. No distortion of lower symmetry was looked for, except any that an order of spins or orbitals brings, so the crystal may be unstable against one.", "The hull is built from a list of measured and predicted phases of these elements, in the same method. Most of those were relaxed by a learned potential and then loosely by DFT, which in a few left the potential's cell as it was.", "The states at the Fermi level are averaged over about 0.1 eV.", "Our list of phases has no other structure of this formula, so none was compared."], "values": {"formation_energy_eV_per_atom": -0.564, "energy_above_hull_meV_per_atom": 30, "cohesive_energy_eV_per_atom": 3.74, "band_gap_eV": 0.0, "states_at_fermi_level_per_eV_per_atom": 0.44, "unenhanced_sommerfeld_coefficient_mJ_per_K2_per_mol_of_atoms": 1.04, "density_g_per_cm3": 4.35, "volume_Å3_per_atom": 21.99, "magnetic_order": "none", "dimensions_of_bonding": 3, "is_polar": true, "nearest_neighbours_Å": {"Ge–Si": 2.49, "Mg–Si": 2.72, "La–Si": 3.32}, "neighbours": {"La": "4 Si at 3.32 Å, 4 Ge at 3.32 Å and 8 Mg (4 at 3.60 and 4 at 3.64 Å)", "Mg": "2 Si at 2.72 Å, 2 Ge at 2.75 Å, 4 Mg at 3.08 Å and 4 La (2 at 3.60 and 2 at 3.64 Å)", "Ge": "1 Si at 2.49 Å, 4 Mg at 2.75 Å and 4 La at 3.32 Å", "Si": "1 Ge at 2.49 Å, 4 Mg at 2.72 Å and 4 La at 3.32 Å"}, "lowest_mixture_of_other_formulas": [{"formula": "La4Mg5Ge6", "space_group": "Cmc2_1", "share_of_atoms": 0.375, "formation_energy_eV_per_atom": -0.749}, {"formula": "LaMg2Si2", "space_group": "P4/mmm", "share_of_atoms": 0.375, "formation_energy_eV_per_atom": -0.527, "structure_is_from": "the Materials Project"}, {"formula": "Mg2Ge", "space_group": "Fm-3m", "share_of_atoms": 0.15, "formation_energy_eV_per_atom": -0.351, "structure_is_from": "the Materials Project"}, {"formula": "LaMgSi2", "space_group": "I4_1/amd", "share_of_atoms": 0.1, "formation_energy_eV_per_atom": -0.626, "structure_is_from": "the Materials Project"}], "energy_above_that_mixture_meV_per_atom": 30}, "structure": {"cell": {"a": 4.356, "c": 11.588}, "sites": [["La", "2a", 0, 0, 0], ["Mg", "4b", 0, 0.5, 0.2478], ["Ge", "2a", 0, 0, 0.3922], ["Si", "2a", 0, 0, 0.6069]], "relaxed_in": "r²SCAN", "before_relaxation": {"source": "a calculated one from the Open Quantum Materials Database", "space_group": "I4mm", "cell": {"a": 4.349, "c": 11.677}, "sites": [["La", "2a", 0, 0, 0], ["Mg", "4b", 0, 0.5, 0.2473], ["Ge", "2a", 0, 0, 0.3925], ["Si", "2a", 0, 0, 0.6063]]}}, "notes_on_the_results": {"notes": ["The formation energy is relative to double hcp La, hcp Mg, diamond Ge and diamond Si.", "No lower state came from starting with parallel or opposed spins. The first, coarse run had moments, which died in the relaxation."]}, "run_times": {"relaxation_and_ground_state": ["The learned potential PET-MAD, first guess at the structure, which DFT may not use (5 atoms): 13 s on 4 vCPUs (AMD EPYC).", "r²SCAN single point, 7 runs: from 6 s (5 atoms, 288 k-points, light settings) to 17 s (10 atoms, 144 k-points, spin-polarised, light settings) on 4 vCPUs (AMD EPYC), summing to 87 s.", "r²SCAN single point (10 atoms, 144 k-points, spin-polarised, light settings): 9 s on 16 vCPUs (AMD EPYC).", "r²SCAN relaxation, 2 runs (5 atoms, 400 k-points, spin-polarised, 5 steps): 9 to 11 s each on 16 vCPUs (AMD EPYC).", "r²SCAN single point with band energies (5 atoms, 400 k-points, bands at 184 k-points): 18 s on 4 vCPUs (AMD EPYC).", "Together these used 16 vCPU-minutes."]}}